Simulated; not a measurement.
{"formula": "MnInF3", "space_group": "Ama2", "property": "electric field gradients and quadrupole couplings", "method": {"name": "r²SCAN+U (U = 1.7 eV on Mn)", "program": "dft", "known_error": "In our tests on 74 crystals, none a known magnet or with a U, 83 quadrupole couplings lay typically 10% from the measured ones, but small ones can be far off, and in four salts with nearly degenerate d orbitals Fe's Mössbauer splittings were mostly 1.6 to 3 times too large."}, "notes": ["The gradients are for atoms at rest. Vzz is the tensor's principal value of largest size. A coupling is the size of eQVzz/h, for the isotope's tabulated quadrupole moment Q (Stone, IAEA, INDC(NDS)-0833, 2021). A site's number counts its element's sites in the structure's order.", "Spin–orbit coupling is left out, which can move the gradients at and beside In. In our tests it moved some heavy elements' by next to nothing, and Bi's in Bi₂Se₃ by over half.", "The gradients are those of the magnetic state, whose order, uneven filling of the orbitals or slight distortion can give a site a gradient or an asymmetry that the structure's symmetry forbids. Where it makes a site's atoms differ, the largest is given. An NQR line leaves out the hyperfine field of that order, which would split it.", "The remaining notes are on the crystal's structure and ground state.", "In our tests on five chlorides and bromides, the gap in r²SCAN with a U was up to 1.5 eV too narrow. We have tested no fluoride, whose gap may be several eV too narrow.", "r²SCAN+U can choose the wrong magnetic order, or give one to a crystal that really has none."], "caution": "Some of these results are doubtful; see the notes after them.", "values": {"sites": {"Mn": {"Vzz_1e21_V_per_m2": 4.06, "asymmetry": 0.81, "isotope": "55Mn", "quadrupole_coupling_size_MHz": 32.4, "highest_NQR_line_MHz": 8.85}, "In": {"Vzz_1e21_V_per_m2": -12.4, "asymmetry": 0.51, "Vzz_axis": "at 16° to its shortest bond (to F)", "isotope": "115In", "quadrupole_coupling_size_MHz": 232, "highest_NQR_line_MHz": 37.8}, "F1": {"Vzz_1e21_V_per_m2": -4.98, "asymmetry": 0.5}, "F2": {"Vzz_1e21_V_per_m2": 6.06, "asymmetry": 0.74}, "F3": {"Vzz_1e21_V_per_m2": -5.0, "asymmetry": 0.77}}}, "structure": {"cell": {"a": 4.039, "b": 13.65, "c": 6.732}, "sites": [["Mn", "4b", 0.25, 0.0995, 0], ["In", "4b", 0.25, 0.3737, 0.0018], ["F", "4b", 0.25, 0.1149, 0.2984], ["F", "4b", 0.25, 0.2266, 0.8555], ["F", "4b", 0.25, 0.4398, 0.4938]], "relaxed_in": "r²SCAN+U (U = 1.7 eV on Mn)", "starting_structure": "a calculated one from the Alexandria database"}, "ground_state": {"method": "r²SCAN+U", "program": "dft", "energy_above_hull_meV_per_atom": 126, "magnetic_order": "antiferromagnetic"}, "notes_on_the_results": {"notes": ["By Löwdin's projections, In's p orbital along the axis of Vzz holds 0.34 electrons, and the two across it 0.22 each on average. These counts move charge from anions to cations, so they compare only between sites with like neighbours, and to about 0.03 electron. In our tests an imbalance of under 0.2 electron followed the gradient poorly.", "Where the asymmetry is near 1, Vzz's sign and axis say little.", "The remaining notes are on the crystal's structure and ground state.", "Another structure of this formula, one from the Materials Project in space group R3m, lies 72 meV per atom below the crystal."]}, "run_times": {"this_property": ["r²SCAN+U single point with electric field gradients (20 atoms, 120 k-points, spin-polarised): 33 s on 16 vCPUs (Intel Xeon).", "r²SCAN+U single point (20 atoms, 120 k-points, spin-polarised): 51 s on 16 vCPUs (Intel Xeon).", "Together these used 22 vCPU-minutes."]}}